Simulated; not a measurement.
{"fragment": "cyclo[CCH(O)CH2CH2CCHCH2CH]", "formula": "C8H9O", "face": "Ir(111)", "about": "Part of a network of reactions for the thermal atomic layer deposition of Ir on itself. The slab was cut from the crystal at rev-vdW-DF2's lattice (a = 3.859 Å), and is 11.1 Å thick, with its lowest 67% of atoms held. In rev-vdW-DF2's tests of this slab with Cl, CO and an adatom, a finer k-mesh than the energies' moved an energy of adsorption by up to 0.02 eV (1.0%), a wider cell (where the site was the same) by 0.05 eV (2.3%), and more held layers by 0.06 eV (2.9%), where the percentages are of those energies' mean size.", "method": "Plane-wave PAW DFT. rev-vdW-DF2 made the structures and vibrations, from starts that learned potentials proposed, and r²SCAN+rVV10, optB88-vdW and RPBE are single points on those structures. optB88-vdW is close kin to rev-vdW-DF2, so their agreement shows little, and RPBE has no dispersion, so it binds large fragments too weakly. A star marks what is adsorbed. Each fragment is alone in its cell on a clean face, where a film that grows is crowded and rough. Energies are electronic, with no zero-point energy unless they say so. The slab is Ir96, with its lowest 64 atoms held, in a cell of 1.03 nm² by 27.5 Å, with a dipole correction. Its k-mesh is 2×2 shifted for structures and 3×3 shifted for energies, which are extrapolated from a Gaussian smearing of 0.2 eV. Each energy had a search for lower electronic states. rev-vdW-DF2's also tested for a magnet, and the other methods have spin only where it found one. Free molecules and solids were relaxed in rev-vdW-DF2 too, in cells and meshes of their own, and each method has one cutoff for them and the slab. Atoms count as bonded within 1.22 times the sum of their covalent radii plus 0.1 Å, and hollows of different stacking aren't told apart. Wavenumbers are with the slab held still, so by the reduced mass the stretch of a bond to one of its atoms is too low, by up to about half where that atom is much the lighter.", "search": "The learned potential PET-MAD relaxed 112 starts, which were made by docking it at random sites. It then tried 96 changes to the lowest. Another learned potential relaxed 144 more starts. DFT relaxed 2 of the proposed structures.", "known_errors": ["Against 9 binding energies of H, O and small molecules on Ru, Rh and Ir, derived from measurements, the mean absolute error was 0.33 eV (29% of the mean size) in rev-vdW-DF2, 0.49 (43%) in r²SCAN+rVV10, 0.33 (29%) in optB88-vdW and 0.29 (25%) in RPBE. In rev-vdW-DF2, all of them were too strong. RPBE's error is mostly that of NH₃ and two alkanes, which it binds too weakly or not at all. In rev-vdW-DF2, 7 differences between them of over 0.2 eV (0.61 on average) were 25% off, and 100% had the right sign. So rev-vdW-DF2 missed our pass mark (0.2 eV and 25%, with differences under 50% off and 85% right in sign). Trends between faces are barely tested. No measured case had a halogen, a precursor or a large ligand, or was on Mo or a compound.", "A random 75 early fragments were searched again, about three times as hard and from another seed. In rev-vdW-DF2 that found a state over 0.1 eV lower (3% of a mean formation energy) in 6 of them, by at most 0.8 eV. The larger ones among them had had about 50 to 65 starts on PET-MAD, where later ones have 112."], "first_starts_that_became_something_else_on_PET-MAD": {"cyclo[C(O)CCHCH2CHCCH2CH2]* + H*": 16, "[O][CH]1[CH2][CH2][C]2[CH][CH2][CH][C]21*": 7, "cyclo[CCCH2CH2CH(O)CCHCH2]* + H*": 6, "cyclo[CCCH(O)CH2CH2CCHCH2]* + H*": 5, "others": 20}, "formation_energy_eV": {"reaction": "H2O(g) + 8 CH4(g) → cyclo[CCH(O)CH2CH2CCHCH2CH]* + 12.5 H2(g)", "rev-vdW-DF2": 6.59, "r²SCAN+rVV10": 7.33, "optB88-vdW": 6.71, "RPBE": 10.14, "range": "3.55 eV, 46% of their mean size (0.74 eV without RPBE)", "signs": "agree"}, "in_rev-vdW-DF2": {"bonded": "O to 1 Ir; C to 2 Ir (×2); C to 1 Ir (×2)", "bonds_to_the_slab_Å": {"O1–Ir(s)": [1.98], "C4–Ir(s)": [2.09, 2.1], "C5–Ir(s)": [2.15], "C10–Ir(s)": [2.13], "C12–Ir(s)": [2.09, 2.11]}, "own_bonds_Å": {"O1–C2": 1.42, "C2–C4": 1.52, "C4–C5": 1.5, "C5–C7": 1.53, "C7–C10": 1.53, "C10–C12": 1.49, "C12–C13": 1.52, "C2–C16": 1.54, "C13–C16": 1.54}, "bader_charge_e": -0.74, "bader_charges_e": {"O1": -0.92, "C2": 0.51, "C4": -0.22, "C5": -0.09, "C7": 0.05, "C10": -0.09, "C12": -0.21, "C13": 0.04, "C16": 0.04}, "work_function_eV": {"clean": 5.75, "with_it": 4.68}, "d_band_centre_of_the_bonded_atoms_when_clean_eV": -2.13, "largest_move_of_a_slab_atom_Å": 0.12, "wavenumbers_cm-1": "141 157 196 220 246 314 328 372 378 414 442 456 517 555 576 642 664 712 796 804 842 865 892 905 939 959 973 996 1014 1048 1081 1102 1118 1144 1169 1184 1222 1235 1260 1273 1304 1305 1386 1398 1437 2794 2830 2862 2914 2929 2939 2956 2957 2998", "poses_and_their_eV_above_it_on_the_structures_mesh": [["O to 1 Ir; C to 2 Ir (×2); C to 1 Ir (×2)", 0.0], ["O to 1 Ir; C to 2 Ir (×2); C to 1 Ir (×2)", 0.42]], "structure_Å": "O1 0.00 0.00 2.05; C2 1.14 -0.59 2.66; H3 0.76 -1.40 3.33; C4 2.10 -1.23 1.67; C5 3.39 -1.87 2.07; H6 3.24 -2.83 2.60; C7 4.45 -1.02 2.75; H8 5.40 -1.58 2.78; H9 4.17 -0.84 3.81; C10 4.70 0.33 2.06; H11 5.46 0.92 2.60; C12 3.49 1.14 1.71; C13 2.53 1.60 2.79; H14 3.09 2.23 3.52; H15 1.76 2.27 2.34; C16 1.81 0.47 3.56; H17 2.49 -0.03 4.26; H18 1.00 0.93 4.16; Ir(s) -0.14 0.06 0.08; Ir(s) 1.26 -2.30 0.09; Ir(s) 2.59 0.09 0.11; Ir(s) 4.01 -2.34 0.07; Ir(s) 5.39 0.05 0.06; Ir(s) 3.96 2.41 0.11"}, "run_times": ["a search for a fragment's poses with the learned potential PET-MAD (114 atoms): 738 s on 16 vCPUs (AMD EPYC).", "relaxations with a learned potential, and not DFT (114 atoms): 12 s on one shared H100.", "rev-vdW-DF2 relaxation of a slab, 3 runs (96 to 114 atoms): 58 to 206 s each on 16 vCPUs (AMD EPYC).", "rev-vdW-DF2 single point on a slab, with a search for lower electronic states, 3 runs (96 to 114 atoms): 30 to 591 s each on 16 vCPUs (AMD EPYC).", "r²SCAN+rVV10 single point on a slab, with a search for lower electronic states, 2 runs (96 to 114 atoms): 206 to 453 s each on 16 vCPUs (AMD EPYC).", "optB88-vdW single point on a slab, with a search for lower electronic states, 2 runs (96 to 114 atoms): 52 to 74 s each on 16 vCPUs (AMD EPYC).", "RPBE single point on a slab, with a search for lower electronic states, 2 runs (96 to 114 atoms): 39 to 92 s each on 16 vCPUs (AMD EPYC).", "rev-vdW-DF2 force constants of an adsorbate by finite differences in the DFT code, 3 runs (114 atoms): 954 to 1,521 s each on 16 vCPUs (AMD EPYC, Intel Xeon)."]}